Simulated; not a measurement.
{"series": "Guests in place of Ti at 0.2 and 5.1 Å in Ti₅Si₃(0001)", "what_changes": "the guest", "about": "These values are gathered from the members' own records, and the series may have further members that aren't given here. A pair of members is compared in the methods that have both. The methods disagree on it if two put it in opposite orders, each by more than any stated margin, and it's otherwise too close to tell if one is within that margin. Signs are counted likewise. A percentage is null where the mean size is within the margin. Agreement between methods doesn't show that they're right.", "quantities": [{"quantity": "the formation energy at the inner site, in eV", "methods_and_checks": ["Plane-wave PAW DFT in VASP 6.6.1, with its usual datasets at 450 eV. rev-vdW-DF2 made the structures, from the proposals of the learned potential PET-MAD. RPBE, BEEF-vdW and r²SCAN+rVV10 are single points on those, with all lengths scaled to each one's own lattice. The face is an ideal one, in a small cell with no other defect, and energies are electronic unless they say otherwise. The outer site is that element's outermost, and the inner one the deepest that was calculated on the same sublattice, each with its depth under the face's outermost atoms. B, C, N, O, P, S, the halogens, Ga, As, In and Sb are counted from their hydrides less H2, H from H2, Mn from its free atom, and the rest from their solids. Our check against measurements, mostly quoted ones, had only lone atoms in pure metals, with no halogen and only two on a lattice site. It added the interstitials' zero-point energies. For the deepest H's energy against the enthalpy of solution in the bulk, in 14 cases (H), rev-vdW-DF2 was off by a mean 0.11 eV (24% of their mean size), and by 21% in the changes between them, which met our mark. The first figure is 42% in RPBE, 52% in BEEF-vdW and 23% in r²SCAN+rVV10. For the face's state against the deepest, beside the enthalpy of segregation, in 15 cases (C, S, Si and H), rev-vdW-DF2 was off by a mean 0.29 eV (23% of their mean size), and by 56% in the changes between them, which missed our mark. The first figure is 25% in RPBE, 25% in BEEF-vdW and 30% in r²SCAN+rVV10. Those on a lattice site were off by 0.70 eV (50%) and 0.75 eV (79%), against measurements that we had marked beforehand as weak."], "members": [{"member": "B", "note": "At 0.2 Å the guest lies 2.0 Å off the site, beside or over the vacancy, rather than in it. At 5.1 Å the guest lies 2.0 Å off the site, beside or over the vacancy, rather than in it.", "rev-vdW-DF2": 1.96, "RPBE": 2.27, "BEEF-vdW": 2.32, "r²SCAN+rVV10": 2.32}, {"member": "C", "note": "At 0.2 Å the guest lies 2.3 Å off the site, beside or over the vacancy, rather than in it. At 5.1 Å the guest lies 2.3 Å off the site, beside or over the vacancy, rather than in it.", "rev-vdW-DF2": 3.24, "RPBE": 3.68, "BEEF-vdW": 3.57, "r²SCAN+rVV10": 3.6}, {"member": "N", "note": "At 0.2 Å the guest lies 2.3 Å off the site, beside or over the vacancy, rather than in it. At 5.1 Å the guest lies 2.4 Å off the site, beside or over the vacancy, rather than in it. The state at 1.1 Å wasn't fully relaxed, and has a force of 0.05 eV/Å. The state at 1.1 Å has a whole plane of the film shifted sideways by 0.3 Å, so its energy may depend on the slab's size."}, {"member": "O", "note": "At 0.2 Å the guest lies 2.3 Å off the site, beside or over the vacancy, rather than in it. At 5.1 Å the guest lies 2.4 Å off the site, beside or over the vacancy, rather than in it. The state at 1.1 Å has a whole plane of the film shifted sideways by 0.3 Å, so its energy may depend on the slab's size. The state at 1.1 Å isn't the lowest that was found. A structure with the guest over 2.4 Å from the site lies 1.99 eV lower, in rev-vdW-DF2 on the structures' mesh, and such structures weren't sought for themselves. The state at 5.1 Å isn't the lowest that was found. A structure with the guest over 2.4 Å from the site lies 0.12 eV lower, in rev-vdW-DF2 on the structures' mesh, and such structures weren't sought for themselves.", "rev-vdW-DF2": 0.05, "r²SCAN+rVV10": 0.2}, {"member": "F", "note": "At 0.2 Å the guest lies 2.0 Å off the site, beside or over the vacancy, rather than in it. At 5.1 Å the guest lies 2.3 Å off the site, beside or over the vacancy, rather than in it. The state at 1.1 Å has a whole plane of the film shifted sideways by 0.3 Å, so its energy may depend on the slab's size. The state at 1.1 Å isn't the lowest that was found. A structure with the guest over 2.4 Å from the site lies 1.01 eV lower, in rev-vdW-DF2 on the structures' mesh, and such structures weren't sought for themselves.", "rev-vdW-DF2": 1.48, "RPBE": 1.96, "BEEF-vdW": 1.7}, {"member": "Mg", "rev-vdW-DF2": 1.35, "RPBE": 1.34, "BEEF-vdW": 1.39, "r²SCAN+rVV10": 1.47}, {"member": "Al", "note": "The state at 3.8 Å wasn't fully relaxed, and has a force of 0.08 eV/Å. The state at 5.1 Å may be a magnet, as its test with spin gave no usable energy.", "rev-vdW-DF2": 1.24, "BEEF-vdW": 1.25, "r²SCAN+rVV10": 1.39}, {"member": "Si", "note": "At 5.1 Å the guest lies 1.5 Å off the site, beside or over the vacancy, rather than in it. The state at 0.2 Å has a whole plane of the film shifted sideways by 0.3 Å, so its energy may depend on the slab's size.", "rev-vdW-DF2": 2.17, "RPBE": 2.27, "BEEF-vdW": 2.34, "r²SCAN+rVV10": 2.5}, {"member": "P", "note": "At 0.2 Å the guest lies 1.8 Å off the site, beside or over the vacancy, rather than in it. At 5.1 Å the guest lies 1.8 Å off the site, beside or over the vacancy, rather than in it. The state at 1.1 Å wasn't fully relaxed, and has a force of 0.08 eV/Å."}, {"member": "S", "note": "At 0.2 Å the guest lies 1.9 Å off the site, beside or over the vacancy, rather than in it. At 5.1 Å the guest lies 2.0 Å off the site, beside or over the vacancy, rather than in it. The state at 1.1 Å isn't the lowest that was found. A structure with the guest over 2.4 Å from the site lies 1.41 eV lower, in rev-vdW-DF2 on the structures' mesh, and such structures weren't sought for themselves.", "BEEF-vdW": 0.6}, {"member": "Cl", "note": "At 0.2 Å the guest lies 2.3 Å off the site, beside or over the vacancy, rather than in it. At 5.1 Å the guest lies 2.0 Å off the site, beside or over the vacancy, rather than in it. The state at 5.1 Å wasn't fully relaxed, and has a force of 0.07 eV/Å.", "rev-vdW-DF2": 1.76, "RPBE": 2.56, "BEEF-vdW": 2.3, "r²SCAN+rVV10": 2.06}, {"member": "Cu", "rev-vdW-DF2": 1.89, "RPBE": 1.82, "BEEF-vdW": 1.87, "r²SCAN+rVV10": 2.13}, {"member": "Zn", "rev-vdW-DF2": 1.74, "RPBE": 1.72, "BEEF-vdW": 1.76, "r²SCAN+rVV10": 1.92}, {"member": "Ga", "note": "The state at 3.8 Å may be a magnet, as its test with spin gave no usable energy."}, {"member": "Ge", "note": "At 5.1 Å the guest lies 1.5 Å off the site, beside or over the vacancy, rather than in it. The state at 0.2 Å has a whole plane of the film shifted sideways by 0.3 Å, so its energy may depend on the slab's size.", "rev-vdW-DF2": 2.28, "RPBE": 2.41, "BEEF-vdW": 2.51, "r²SCAN+rVV10": 2.57}, {"member": "As", "note": "At 5.1 Å the guest lies 1.7 Å off the site, beside or over the vacancy, rather than in it. The state at 0.2 Å has a whole plane of the film shifted sideways by 0.3 Å, so its energy may depend on the slab's size.", "rev-vdW-DF2": 0.9}, {"member": "Zr", "r²SCAN+rVV10": -0.1}, {"member": "Mo"}, {"member": "Ru", "BEEF-vdW": 0.6}, {"member": "Rh", "rev-vdW-DF2": 0.4}, {"member": "Ag", "note": "The state at 5.1 Å wasn't fully relaxed, and has a force of 0.12 eV/Å.", "rev-vdW-DF2": 1.82, "RPBE": 1.85, "BEEF-vdW": 1.95, "r²SCAN+rVV10": 2.07}, {"member": "In", "BEEF-vdW": -0.06}, {"member": "Sn", "note": "The state at 1.1 Å isn't the lowest that was found. A structure with one of the film's atoms moved by over 1.5 Å lies 1.58 eV lower, in rev-vdW-DF2 on the structures' mesh, and such structures weren't sought for themselves.", "rev-vdW-DF2": 2.03, "RPBE": 2.17, "BEEF-vdW": 2.16, "r²SCAN+rVV10": 2.23}, {"member": "Sb", "note": "The state at 0.2 Å wasn't fully relaxed, and has a force of 0.05 eV/Å. The state at 1.1 Å wasn't fully relaxed, and has a force of 0.08 eV/Å. The state at 1.1 Å isn't the lowest that was found. A structure with one of the film's atoms moved by over 1.5 Å lies 1.64 eV lower, in rev-vdW-DF2 on the structures' mesh, and such structures weren't sought for themselves.", "rev-vdW-DF2": 1.06, "RPBE": 1.63, "r²SCAN+rVV10": 1.41}, {"member": "I", "note": "At 5.1 Å the guest lies 1.5 Å off the site, beside or over the vacancy, rather than in it. The state at 1.1 Å isn't the lowest that was found. A structure with one of the film's atoms moved by over 1.5 Å lies 5.38 eV lower, in rev-vdW-DF2 on the structures' mesh, and such structures weren't sought for themselves. The state at 5.1 Å has a whole plane of the film shifted sideways by 0.3 Å, so its energy may depend on the slab's size.", "rev-vdW-DF2": 3.28, "RPBE": 4.07, "BEEF-vdW": 3.84, "r²SCAN+rVV10": 3.85}, {"member": "W", "note": "The state at 3.8 Å wasn't fully relaxed, and has a force of 0.07 eV/Å.", "rev-vdW-DF2": 1.02, "RPBE": 1.02, "BEEF-vdW": 0.97, "r²SCAN+rVV10": 1.12}, {"member": "Ir", "rev-vdW-DF2": 0.4}, {"member": "Pt"}]}, {"quantity": "the energy at the outer site over that at the inner, in eV", "methods_and_checks": ["Plane-wave PAW DFT in VASP 6.6.1, with its usual datasets at 450 eV. rev-vdW-DF2 made the structures, from the proposals of the learned potential PET-MAD. RPBE, BEEF-vdW and r²SCAN+rVV10 are single points on those, with all lengths scaled to each one's own lattice. The face is an ideal one, in a small cell with no other defect, and energies are electronic unless they say otherwise. The outer site is that element's outermost, and the inner one the deepest that was calculated on the same sublattice, each with its depth under the face's outermost atoms. B, C, N, O, P, S, the halogens, Ga, As, In and Sb are counted from their hydrides less H2, H from H2, Mn from its free atom, and the rest from their solids. Our check against measurements, mostly quoted ones, had only lone atoms in pure metals, with no halogen and only two on a lattice site. It added the interstitials' zero-point energies. For the deepest H's energy against the enthalpy of solution in the bulk, in 14 cases (H), rev-vdW-DF2 was off by a mean 0.11 eV (24% of their mean size), and by 21% in the changes between them, which met our mark. The first figure is 42% in RPBE, 52% in BEEF-vdW and 23% in r²SCAN+rVV10. For the face's state against the deepest, beside the enthalpy of segregation, in 15 cases (C, S, Si and H), rev-vdW-DF2 was off by a mean 0.29 eV (23% of their mean size), and by 56% in the changes between them, which missed our mark. The first figure is 25% in RPBE, 25% in BEEF-vdW and 30% in r²SCAN+rVV10. Those on a lattice site were off by 0.70 eV (50%) and 0.75 eV (79%), against measurements that we had marked beforehand as weak."], "members": [{"member": "B", "note": "At 0.2 Å the guest lies 2.0 Å off the site, beside or over the vacancy, rather than in it. At 5.1 Å the guest lies 2.0 Å off the site, beside or over the vacancy, rather than in it.", "rev-vdW-DF2": -1.66, "RPBE": -1.56, "BEEF-vdW": -1.71, "r²SCAN+rVV10": -1.69}, {"member": "C", "note": "At 0.2 Å the guest lies 2.3 Å off the site, beside or over the vacancy, rather than in it. At 5.1 Å the guest lies 2.3 Å off the site, beside or over the vacancy, rather than in it.", "rev-vdW-DF2": -1.79, "RPBE": -1.72, "BEEF-vdW": -1.87, "r²SCAN+rVV10": -1.88}, {"member": "N", "note": "At 0.2 Å the guest lies 2.3 Å off the site, beside or over the vacancy, rather than in it. At 5.1 Å the guest lies 2.4 Å off the site, beside or over the vacancy, rather than in it. The state at 1.1 Å wasn't fully relaxed, and has a force of 0.05 eV/Å. The state at 1.1 Å has a whole plane of the film shifted sideways by 0.3 Å, so its energy may depend on the slab's size.", "rev-vdW-DF2": -1.72, "RPBE": -1.62, "BEEF-vdW": -1.79, "r²SCAN+rVV10": -1.8}, {"member": "O", "note": "At 0.2 Å the guest lies 2.3 Å off the site, beside or over the vacancy, rather than in it. At 5.1 Å the guest lies 2.4 Å off the site, beside or over the vacancy, rather than in it. The state at 1.1 Å has a whole plane of the film shifted sideways by 0.3 Å, so its energy may depend on the slab's size. The state at 1.1 Å isn't the lowest that was found. A structure with the guest over 2.4 Å from the site lies 1.99 eV lower, in rev-vdW-DF2 on the structures' mesh, and such structures weren't sought for themselves. The state at 5.1 Å isn't the lowest that was found. A structure with the guest over 2.4 Å from the site lies 0.12 eV lower, in rev-vdW-DF2 on the structures' mesh, and such structures weren't sought for themselves.", "rev-vdW-DF2": -1.69, "RPBE": -1.58, "BEEF-vdW": -1.74, "r²SCAN+rVV10": -1.78}, {"member": "F", "note": "At 0.2 Å the guest lies 2.0 Å off the site, beside or over the vacancy, rather than in it. At 5.1 Å the guest lies 2.3 Å off the site, beside or over the vacancy, rather than in it. The state at 1.1 Å has a whole plane of the film shifted sideways by 0.3 Å, so its energy may depend on the slab's size. The state at 1.1 Å isn't the lowest that was found. A structure with the guest over 2.4 Å from the site lies 1.01 eV lower, in rev-vdW-DF2 on the structures' mesh, and such structures weren't sought for themselves.", "rev-vdW-DF2": -2.07, "RPBE": -2.22, "BEEF-vdW": -2.22, "r²SCAN+rVV10": -2.1}, {"member": "Mg", "rev-vdW-DF2": -1.13, "RPBE": -1.0, "BEEF-vdW": -1.08}, {"member": "Al", "note": "The state at 3.8 Å wasn't fully relaxed, and has a force of 0.08 eV/Å. The state at 5.1 Å may be a magnet, as its test with spin gave no usable energy.", "RPBE": -1.06, "BEEF-vdW": -1.09, "r²SCAN+rVV10": -1.2}, {"member": "Si", "note": "At 5.1 Å the guest lies 1.5 Å off the site, beside or over the vacancy, rather than in it. The state at 0.2 Å has a whole plane of the film shifted sideways by 0.3 Å, so its energy may depend on the slab's size.", "rev-vdW-DF2": -1.79, "RPBE": -1.77, "BEEF-vdW": -1.87, "r²SCAN+rVV10": -1.96}, {"member": "P", "note": "At 0.2 Å the guest lies 1.8 Å off the site, beside or over the vacancy, rather than in it. At 5.1 Å the guest lies 1.8 Å off the site, beside or over the vacancy, rather than in it. The state at 1.1 Å wasn't fully relaxed, and has a force of 0.08 eV/Å.", "rev-vdW-DF2": -1.48, "RPBE": -1.44, "BEEF-vdW": -1.55, "r²SCAN+rVV10": -1.6}, {"member": "S", "note": "At 0.2 Å the guest lies 1.9 Å off the site, beside or over the vacancy, rather than in it. At 5.1 Å the guest lies 2.0 Å off the site, beside or over the vacancy, rather than in it. The state at 1.1 Å isn't the lowest that was found. A structure with the guest over 2.4 Å from the site lies 1.41 eV lower, in rev-vdW-DF2 on the structures' mesh, and such structures weren't sought for themselves.", "rev-vdW-DF2": -1.35, "RPBE": -1.31, "BEEF-vdW": -1.42, "r²SCAN+rVV10": -1.44}, {"member": "Cl", "note": "At 0.2 Å the guest lies 2.3 Å off the site, beside or over the vacancy, rather than in it. At 5.1 Å the guest lies 2.0 Å off the site, beside or over the vacancy, rather than in it. The state at 5.1 Å wasn't fully relaxed, and has a force of 0.07 eV/Å.", "rev-vdW-DF2": -2.42, "RPBE": -2.76, "BEEF-vdW": -2.79, "r²SCAN+rVV10": -2.68}, {"member": "Cu", "RPBE": -1.22, "r²SCAN+rVV10": -1.37}, {"member": "Zn", "rev-vdW-DF2": -1.32, "RPBE": -1.24, "BEEF-vdW": -1.31, "r²SCAN+rVV10": -1.39}, {"member": "Ga", "note": "The state at 3.8 Å may be a magnet, as its test with spin gave no usable energy.", "rev-vdW-DF2": -1.58, "RPBE": -1.5, "BEEF-vdW": -1.56, "r²SCAN+rVV10": -1.65}, {"member": "Ge", "note": "At 5.1 Å the guest lies 1.5 Å off the site, beside or over the vacancy, rather than in it. The state at 0.2 Å has a whole plane of the film shifted sideways by 0.3 Å, so its energy may depend on the slab's size.", "rev-vdW-DF2": -2.08, "RPBE": -2.07, "BEEF-vdW": -2.2, "r²SCAN+rVV10": -2.2}, {"member": "As", "note": "At 5.1 Å the guest lies 1.7 Å off the site, beside or over the vacancy, rather than in it. The state at 0.2 Å has a whole plane of the film shifted sideways by 0.3 Å, so its energy may depend on the slab's size.", "rev-vdW-DF2": -1.73, "RPBE": -1.72, "BEEF-vdW": -1.87, "r²SCAN+rVV10": -1.83}, {"member": "Zr", "rev-vdW-DF2": 0.01, "RPBE": -0.01, "BEEF-vdW": 0.02, "r²SCAN+rVV10": -0.03}, {"member": "Mo", "rev-vdW-DF2": -0.14, "r²SCAN+rVV10": -0.17}, {"member": "Ru", "rev-vdW-DF2": -0.74}, {"member": "Rh", "rev-vdW-DF2": -0.98, "RPBE": -0.97, "BEEF-vdW": -0.98, "r²SCAN+rVV10": -1.03}, {"member": "Ag", "note": "The state at 5.1 Å wasn't fully relaxed, and has a force of 0.12 eV/Å.", "BEEF-vdW": -1.31}, {"member": "In", "rev-vdW-DF2": -1.63, "RPBE": -1.59, "BEEF-vdW": -1.63, "r²SCAN+rVV10": -1.68}, {"member": "Sn", "note": "The state at 1.1 Å isn't the lowest that was found. A structure with one of the film's atoms moved by over 1.5 Å lies 1.58 eV lower, in rev-vdW-DF2 on the structures' mesh, and such structures weren't sought for themselves.", "rev-vdW-DF2": -1.97, "RPBE": -1.92, "BEEF-vdW": -1.96, "r²SCAN+rVV10": -2.05}, {"member": "Sb", "note": "The state at 0.2 Å wasn't fully relaxed, and has a force of 0.05 eV/Å. The state at 1.1 Å wasn't fully relaxed, and has a force of 0.08 eV/Å. The state at 1.1 Å isn't the lowest that was found. A structure with one of the film's atoms moved by over 1.5 Å lies 1.64 eV lower, in rev-vdW-DF2 on the structures' mesh, and such structures weren't sought for themselves.", "rev-vdW-DF2": -2.43, "RPBE": -2.42, "BEEF-vdW": -2.43, "r²SCAN+rVV10": -2.61}, {"member": "W", "note": "The state at 3.8 Å wasn't fully relaxed, and has a force of 0.07 eV/Å.", "rev-vdW-DF2": -0.04, "RPBE": -0.05, "BEEF-vdW": 0.01, "r²SCAN+rVV10": -0.05}, {"member": "Ir", "rev-vdW-DF2": -1.04, "RPBE": -1.05, "BEEF-vdW": -1.03}, {"member": "Pt", "rev-vdW-DF2": -1.3, "RPBE": -1.31, "BEEF-vdW": -1.3, "r²SCAN+rVV10": -1.4}]}]}